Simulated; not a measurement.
{"formula": "C22H14O", "space_group": "P-1", "property": "electric field gradients and quadrupole couplings", "method": {"name": "r²SCAN+rVV10", "program": "dft", "known_error": "In our tests on 74 crystals, 83 quadrupole couplings of various elements lay typically 10% from the measured ones, and within 25% four times in five, though small ones can be far off."}, "notes": ["The gradients are for atoms at rest. Vzz is the tensor's principal value of largest size. A coupling is the size of eQVzz/h, for the isotope's tabulated quadrupole moment Q (Stone, IAEA, INDC(NDS)-0833, 2021). A site's number counts its element's sites in the structure's order.", "Our tests had no ²H. Where water or a CH₃, NH₃ or NH₄ group turns, a measured coupling is an average, and can be far smaller.", "The remaining notes are on the crystal's structure and ground state.", "In a crystal of molecules, the gap in r²SCAN+rVV10 was typically 35 to 45% narrower than by G₀W₀ in our tests."], "values": {"sites": {"C1": {"Vzz_1e21_V_per_m2": 2.66, "asymmetry": 0.17}, "C2": {"Vzz_1e21_V_per_m2": 2.83, "asymmetry": 0.19}, "C3": {"Vzz_1e21_V_per_m2": 1.75, "asymmetry": 0.25}, "C4": {"Vzz_1e21_V_per_m2": -3.69, "asymmetry": 0.48}, "C5": {"Vzz_1e21_V_per_m2": 3.19, "asymmetry": 0.02}, "C6": {"Vzz_1e21_V_per_m2": 2.93, "asymmetry": 0.18}, "C7": {"Vzz_1e21_V_per_m2": 2.69, "asymmetry": 0.29}, "C8": {"Vzz_1e21_V_per_m2": 2.68, "asymmetry": 0.35}, "C9": {"Vzz_1e21_V_per_m2": 2.35, "asymmetry": 0.2}, "C10": {"Vzz_1e21_V_per_m2": 3.15, "asymmetry": 0.11}, "C11": {"Vzz_1e21_V_per_m2": 2.48, "asymmetry": 0.09}, "C12": {"Vzz_1e21_V_per_m2": 2.94, "asymmetry": 0.2}, "C13": {"Vzz_1e21_V_per_m2": 1.84, "asymmetry": 0.48}, "C14": {"Vzz_1e21_V_per_m2": 2.05, "asymmetry": 0.3}, "C15": {"Vzz_1e21_V_per_m2": 2.82, "asymmetry": 0.17}, "C16": {"Vzz_1e21_V_per_m2": -3.77, "asymmetry": 0.47}, "C17": {"Vzz_1e21_V_per_m2": 2.74, "asymmetry": 0.18}, "C18": {"Vzz_1e21_V_per_m2": 2.9, "asymmetry": 0.07}, "C19": {"Vzz_1e21_V_per_m2": 2.14, "asymmetry": 0.23}, "C20": {"Vzz_1e21_V_per_m2": 2.65, "asymmetry": 0.22}, "C21": {"Vzz_1e21_V_per_m2": 1.84, "asymmetry": 0.56}, "C22": {"Vzz_1e21_V_per_m2": 2.52, "asymmetry": 0.42}, "H1": {"Vzz_1e21_V_per_m2": 2.87, "asymmetry": 0.06, "isotope": "2H", "quadrupole_coupling_size_MHz": 0.199, "highest_NQR_line_MHz": 0.152}, "H2": {"Vzz_1e21_V_per_m2": 2.84, "asymmetry": 0.05, "isotope": "2H", "quadrupole_coupling_size_MHz": 0.196, "highest_NQR_line_MHz": 0.15}, "H3": {"Vzz_1e21_V_per_m2": 2.85, "asymmetry": 0.06, "isotope": "2H", "quadrupole_coupling_size_MHz": 0.197, "highest_NQR_line_MHz": 0.151}, "H4": {"Vzz_1e21_V_per_m2": 2.93, "asymmetry": 0.07, "isotope": "2H", "quadrupole_coupling_size_MHz": 0.202, "highest_NQR_line_MHz": 0.156}, "H5": {"Vzz_1e21_V_per_m2": 2.88, "asymmetry": 0.07, "isotope": "2H", "quadrupole_coupling_size_MHz": 0.199, "highest_NQR_line_MHz": 0.153}, "H6": {"Vzz_1e21_V_per_m2": 2.9, "asymmetry": 0.07, "isotope": "2H", "quadrupole_coupling_size_MHz": 0.201, "highest_NQR_line_MHz": 0.154}, "H7": {"Vzz_1e21_V_per_m2": 2.87, "asymmetry": 0.06, "isotope": "2H", "quadrupole_coupling_size_MHz": 0.198, "highest_NQR_line_MHz": 0.152}, "H8": {"Vzz_1e21_V_per_m2": 2.86, "asymmetry": 0.05, "isotope": "2H", "quadrupole_coupling_size_MHz": 0.198, "highest_NQR_line_MHz": 0.151}, "H9": {"Vzz_1e21_V_per_m2": 2.88, "asymmetry": 0.08, "isotope": "2H", "quadrupole_coupling_size_MHz": 0.199, "highest_NQR_line_MHz": 0.153}, "H10": {"Vzz_1e21_V_per_m2": 2.88, "asymmetry": 0.06, "isotope": "2H", "quadrupole_coupling_size_MHz": 0.199, "highest_NQR_line_MHz": 0.152}, "H11": {"Vzz_1e21_V_per_m2": 2.85, "asymmetry": 0.07, "isotope": "2H", "quadrupole_coupling_size_MHz": 0.197, "highest_NQR_line_MHz": 0.151}, "H12": {"Vzz_1e21_V_per_m2": 2.93, "asymmetry": 0.06, "isotope": "2H", "quadrupole_coupling_size_MHz": 0.202, "highest_NQR_line_MHz": 0.155}, "H13": {"Vzz_1e21_V_per_m2": 2.91, "asymmetry": 0.06, "isotope": "2H", "quadrupole_coupling_size_MHz": 0.201, "highest_NQR_line_MHz": 0.154}, "H14": {"Vzz_1e21_V_per_m2": 2.9, "asymmetry": 0.06, "isotope": "2H", "quadrupole_coupling_size_MHz": 0.201, "highest_NQR_line_MHz": 0.153}, "O": {"Vzz_1e21_V_per_m2": 15.0, "asymmetry": 0.57, "Vzz_axis": "at 37° to its shortest bond (to C)", "isotope": "17O", "quadrupole_coupling_size_MHz": 9.29, "highest_NQR_line_MHz": 2.64}}}, "structure": {"cell": {"a": 8.908, "b": 10.048, "c": 10.231, "alpha": 102.53, "beta": 109.86, "gamma": 114.15}, "sites": [["C", "2i", 0.0099, 0.3991, 0.3423], ["C", "2i", -0.0001, 0.8711, 0.6156], ["C", "2i", 0.0147, 0.5331, 0.3172], ["C", "2i", 0.1484, 0.4679, 0.7314], ["C", "2i", 0.1379, 0.8848, 0.1569], ["C", "2i", 0.1702, 0.2608, 0.4167], ["C", "2i", 0.1608, 0.8664, 0.6633], ["C", "2i", 0.1743, 0.3926, 0.3968], ["C", "2i", 0.1628, 0.733, 0.6864], ["C", "2i", 0.1707, 0.9179, 0.0407], ["C", "2i", 0.284, 0.4911, 0.1277], ["C", "2i", 0.2812, 0.974, 0.3075], ["C", "2i", 0.3214, 0.5955, 0.7603], ["C", "2i", 0.3305, 0.7295, 0.7389], ["C", "2i", 0.345, 0.0414, 0.0758], ["C", "2i", 0.3481, 0.3899, 0.7969], ["C", "2i", 0.3596, 0.3977, 0.1586], ["C", "2i", 0.3917, 0.642, 0.1335], ["C", "2i", 0.4206, 0.2962, 0.8287], ["C", "2i", 0.4555, 0.0979, 0.3425], ["C", "2i", 0.4522, 0.5421, 0.8025], ["C", "2i", 0.4886, 0.1344, 0.227], ["H", "2i", 0.0031, 0.9763, 0.6027], ["H", "2i", 0.0018, 0.7905, 0.1311], ["H", "2i", 0.061, 0.8485, 0.9225], ["H", "2i", 0.1438, 0.6331, 0.3378], ["H", "2i", 0.1383, 0.4461, 0.0984], ["H", "2i", 0.2974, 0.2576, 0.4571], ["H", "2i", 0.2906, 0.9664, 0.6849], ["H", "2i", 0.2558, 0.9488, 0.3984], ["H", "2i", 0.3049, 0.4945, 0.4217], ["H", "2i", 0.2741, 0.2808, 0.1532], ["H", "2i", 0.3283, 0.7114, 0.1071], ["H", "2i", 0.3342, 0.1814, 0.826], ["H", "2i", 0.371, 0.0671, -0.0146], ["H", "2i", 0.4341, 0.8312, 0.5396], ["O", "2i", 0.1652, 0.3445, 0.7549]], "relaxed_in": "r²SCAN+rVV10", "starting_structure": "a measured one from the Crystallography Open Database"}, "ground_state": {"method": "r²SCAN+rVV10", "program": "dft", "energy_above_hull_meV_per_atom": 179, "magnetic_order": "none"}, "notes_on_the_results": {"notes": ["By Löwdin's projections, O's p orbital along the axis of Vzz holds 1.27 electrons, and the two across it 1.69 each on average. These counts move charge from anions to cations, so they compare only between sites with like neighbours, and to about 0.03 electron. In our tests such counts followed large changes of a gradient, but not always those of about 10%.", "The remaining notes are on the crystal's structure and ground state.", "Its volume ends 6% smaller than in the measured structure from which it began. The calculation leaves out thermal and zero-point expansion."]}, "run_times": {"this_property": ["r²SCAN+rVV10 single point with electric field gradients (74 atoms, 64 k-points): 43 s on 16 vCPUs (Intel Xeon).", "r²SCAN+rVV10 single point (74 atoms, 64 k-points): 79 s on 16 vCPUs (Intel Xeon).", "Together these used 33 vCPU-minutes."]}}